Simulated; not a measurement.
{"series": "the passivants of one O vacancy (at O191, a vacancy of O) in a stack of amorphous HfO₂ on amorphous InGaZn₄O₇, by the passivant", "what_changes": "the passivant", "about": "These values are gathered from the members' own records, and the series may have further members that aren't given here. A pair of members is compared in the methods that have both. The methods disagree on it if two put it in opposite orders, each by more than any stated margin, and it's otherwise too close to tell if one is within that margin. Signs are counted likewise. A percentage is null where the mean size is within the margin. Agreement between methods doesn't show that they're right.", "quantities": [{"quantity": "the binding energy against the free atoms or radicals, in eV, with the Fermi level at mid-gap in amorphous InGaZn₄O₇", "methods_and_checks": ["Plane-wave PAW DFT, with waves that fade out about a cutoff of 510 eV and end at 561, the one k-point (¼, ¼, ¼) and 0.01 eV of Gaussian smearing. The meta-GGA r²SCAN and the screened hybrid HSE06 each relaxed all the atoms, at a fixed lattice. The learned potential PET-MAD proposed the forms. Each defect is in its lowest held charge, and a group such as OH is whole unless a note says otherwise. A layer's band edges are calculated apart, in the same functional on a k-mesh, and lined up by the potential at its inner atoms. They are the bulk material's, and lack a thin layer's confinement, though a monolayer's are those of the lone sheet. A crystal's have r²SCAN's shift from spin–orbit coupling, which nothing else has, and a glass's lie in the tails of its bands. Against 10 measured activation energies of H₂'s reaction with dangling bonds and of the H's loss, with zero-point terms, HSE06 was 0.35 eV off on average (16% of their size). That missed our marks, but beat predicting no change between like cases. The others' mean misses were: HISS 0.36 eV (17%), r²SCAN 0.39 eV (18%). At the Si and Ge of a channel, its barriers counted from H₂ in the gas were on average 0.33 eV too low (21%), and its energies to free an H atom 0.48 eV too high (18%). Some of the measured barriers count from H₂ dissolved in the oxide, which could move that first error by 0.1 eV (6%) either way. Those are all in Si, SiGe, SiC or SiO₂, and no other material's, passivant's or step's energy was checked. r²SCAN's anharmonic X–H stretches were on average 2.6% from 12 measured ones, some of them on free surfaces. That failed our check, as it did no better between like cases than predicting no change. Against 10 measured levels of dangling bonds at Si and SiC under SiO₂, HSE06 was 0.58 eV off on average (28% of the gap). That failed our check, as it did no better between like cases than predicting no change. On Si its +1/0 levels were on average 0.31 eV too low (28%), and its 0/−1 levels 0.13 eV too high (12%). On SiC those of a C adatom over a second-layer C, which may not be the measured centre, were 2.01 eV too high (62%). Against 46 measured levels of main-group defects in bulk crystals, placed in the middle of such stacks' channels, HSE06 gave a value for 43, and was 0.13 eV off on average (7% of the gap). That missed our marks, but beat predicting no change between like cases. Against 24 measured levels of transition metals placed likewise, HSE06 was 0.18 eV off on average (13% of the gap). That passed our check. Against 9 measured levels in insulators, which are less surely assigned, HSE06 gave a value for 7, and was 0.54 eV off on average (8% of the insulator's calculated gap), mostly too low. That missed our marks, but beat predicting no change between like cases. Against 36 measured valence offsets at insulators, HSE06 was 0.73 eV off on average (36% of their size), mostly too low. That missed our marks, but beat predicting no change between like cases. HSE06's isotropic hyperfine couplings were a median of 22% from 9 measured ones. That missed our marks, but beat predicting no change between like cases."], "members": [{"member": "2 F", "note": "At mid-gap HSE06 has the charge +2 when bare, and 0 with the passivant. Bare: In HSE06's charge +2 every held start rebonded, so that the defect left the site at which it was made, or spread into the glass. A level to a charge that stayed includes that rearrangement, which needn't be undone when the carrier returns.", "HSE06": 5.53, "HISS": 5.63, "r²SCAN": 6.85}, {"member": "2 H", "note": "At mid-gap HSE06 has the charge +2 when bare, and +4 with the passivant. In HSE06's charge +4 the passivant has left the vacancy's neighbours, and bonds only to O80 and O234. The vacancy has itself moved or spread, so that charge's energies and levels include a rearrangement, which the bare defect's may lack. Bare: In HSE06's charge +2 every held start rebonded, so that the defect left the site at which it was made, or spread into the glass. A level to a charge that stayed includes that rearrangement, which needn't be undone when the carrier returns. With the passivant: In HSE06's charge +4 every held start rebonded, so that the defect left the site at which it was made, or spread into the glass. A level to a charge that stayed includes that rearrangement, which needn't be undone when the carrier returns. With the passivant: In r²SCAN charge +2 lies 1.46 eV lower, by its relaxation alone, once the defect has moved to a site nearby, which isn't counted here. With the passivant: In charge +4 and 0 the atoms ended in different forms in HSE06 and r²SCAN, so part of their difference is one of structure.", "HSE06": 8.22, "HISS": 8.61, "r²SCAN": 7.14}, {"member": "F", "note": "At mid-gap HSE06 has the charge +2 when bare, and +1 with the passivant. Bare: In HSE06's charge +2 every held start rebonded, so that the defect left the site at which it was made, or spread into the glass. A level to a charge that stayed includes that rearrangement, which needn't be undone when the carrier returns.", "HSE06": 2.95, "HISS": 2.96, "r²SCAN": 3.64}, {"member": "H", "note": "At mid-gap HSE06 has the charge +2 when bare, and +3 with the passivant. In HSE06's charge +3 the passivant has left the vacancy's neighbours, and bonds only to O241. The vacancy has itself moved or spread, so that charge's energies and levels include a rearrangement, which the bare defect's may lack. In HSE06's charge +1 the passivated vacancy has moved or spread, by the test that the bare one has. Such a charge's energies and levels include that rearrangement. Bare: In HSE06's charge +2 every held start rebonded, so that the defect left the site at which it was made, or spread into the glass. A level to a charge that stayed includes that rearrangement, which needn't be undone when the carrier returns. With the passivant: In HSE06 these atoms have left their sites in the clean stack, by up to 1.8 Å: in charge +3, O80 and O241; in charge +1, O80. The energies and levels of such a charge include that rearrangement.", "HSE06": 3.89, "HISS": 4.08, "r²SCAN": 3.56}, {"member": "N", "note": "At mid-gap HSE06 has the charge +2 when bare, and +5 with the passivant. Bare: In HSE06's charge +2 every held start rebonded, so that the defect left the site at which it was made, or spread into the glass. A level to a charge that stayed includes that rearrangement, which needn't be undone when the carrier returns. With the passivant: In HSE06 these atoms have left their sites in the clean stack, by up to 1.8 Å: in charge +5 and +4, O80, Hf150, O190 and O243; in charge +3, +2 and +1, O190. The energies and levels of such a charge include that rearrangement. ", "r²SCAN": 1.64}]}, {"quantity": "the energy that passivation takes up, in eV, with atoms exchanged with their elements and the Fermi level at mid-gap in amorphous InGaZn₄O₇"}, {"quantity": "the level +2/+1 with the passivant, in eV over the valence edge of amorphous InGaZn₄O₇", "methods_and_checks": ["Plane-wave PAW DFT, with waves that fade out about a cutoff of 510 eV and end at 561, the one k-point (¼, ¼, ¼) and 0.01 eV of Gaussian smearing. The meta-GGA r²SCAN and the screened hybrid HSE06 each relaxed all the atoms, at a fixed lattice. The learned potential PET-MAD proposed the forms. Each defect is in its lowest held charge, and a group such as OH is whole unless a note says otherwise. A layer's band edges are calculated apart, in the same functional on a k-mesh, and lined up by the potential at its inner atoms. They are the bulk material's, and lack a thin layer's confinement, though a monolayer's are those of the lone sheet. A crystal's have r²SCAN's shift from spin–orbit coupling, which nothing else has, and a glass's lie in the tails of its bands. Against 10 measured activation energies of H₂'s reaction with dangling bonds and of the H's loss, with zero-point terms, HSE06 was 0.35 eV off on average (16% of their size). That missed our marks, but beat predicting no change between like cases. The others' mean misses were: HISS 0.36 eV (17%), r²SCAN 0.39 eV (18%). At the Si and Ge of a channel, its barriers counted from H₂ in the gas were on average 0.33 eV too low (21%), and its energies to free an H atom 0.48 eV too high (18%). Some of the measured barriers count from H₂ dissolved in the oxide, which could move that first error by 0.1 eV (6%) either way. Those are all in Si, SiGe, SiC or SiO₂, and no other material's, passivant's or step's energy was checked. r²SCAN's anharmonic X–H stretches were on average 2.6% from 12 measured ones, some of them on free surfaces. That failed our check, as it did no better between like cases than predicting no change. Against 10 measured levels of dangling bonds at Si and SiC under SiO₂, HSE06 was 0.58 eV off on average (28% of the gap). That failed our check, as it did no better between like cases than predicting no change. On Si its +1/0 levels were on average 0.31 eV too low (28%), and its 0/−1 levels 0.13 eV too high (12%). On SiC those of a C adatom over a second-layer C, which may not be the measured centre, were 2.01 eV too high (62%). Against 46 measured levels of main-group defects in bulk crystals, placed in the middle of such stacks' channels, HSE06 gave a value for 43, and was 0.13 eV off on average (7% of the gap). That missed our marks, but beat predicting no change between like cases. Against 24 measured levels of transition metals placed likewise, HSE06 was 0.18 eV off on average (13% of the gap). That passed our check. Against 9 measured levels in insulators, which are less surely assigned, HSE06 gave a value for 7, and was 0.54 eV off on average (8% of the insulator's calculated gap), mostly too low. That missed our marks, but beat predicting no change between like cases. Against 36 measured valence offsets at insulators, HSE06 was 0.73 eV off on average (36% of their size), mostly too low. That missed our marks, but beat predicting no change between like cases. HSE06's isotropic hyperfine couplings were a median of 22% from 9 measured ones. That missed our marks, but beat predicting no change between like cases."], "members": [{"member": "2 H", "note": "In HSE06 these two charges are never the lowest together. In HSE06's charge +4 the passivant has left the vacancy's neighbours, and bonds only to O80 and O234. The vacancy has itself moved or spread, so that charge's energies and levels include a rearrangement, which the bare defect's may lack. Bare: In HSE06's charge +2 every held start rebonded, so that the defect left the site at which it was made, or spread into the glass. A level to a charge that stayed includes that rearrangement, which needn't be undone when the carrier returns. With the passivant: In HSE06's charge +4 every held start rebonded, so that the defect left the site at which it was made, or spread into the glass. A level to a charge that stayed includes that rearrangement, which needn't be undone when the carrier returns. With the passivant: In r²SCAN charge +2 lies 1.46 eV lower, by its relaxation alone, once the defect has moved to a site nearby, which isn't counted here. With the passivant: In charge +4 and 0 the atoms ended in different forms in HSE06 and r²SCAN, so part of their difference is one of structure.", "HSE06": 4.74, "HISS": 5.43, "TASK": 3.96, "r²SCAN": 3.57}, {"member": "N", "note": "Bare: In HSE06's charge +2 every held start rebonded, so that the defect left the site at which it was made, or spread into the glass. A level to a charge that stayed includes that rearrangement, which needn't be undone when the carrier returns. With the passivant: In HSE06 these atoms have left their sites in the clean stack, by up to 1.8 Å: in charge +5 and +4, O80, Hf150, O190 and O243; in charge +3, +2 and +1, O190. The energies and levels of such a charge include that rearrangement. ", "HSE06": 1.97, "HISS": 2.6, "TASK": 1.07, "r²SCAN": 1.07}], "agreement": {"margin": 0.05, "HISS against HSE06": {"on_each_member's_sign": {"agree": 2, "disagree": 0}, "on_each_pair's_order": {"agree": 1, "disagree": 0}, "mean_difference": 0.66, "mean_absolute_difference_as_percent_of_the_mean_size": 19.7, "mean_absolute_difference_in_changes_between_members_as_percent_of_their_mean_size": 2.2}, "TASK against HSE06": {"on_each_member's_sign": {"agree": 2, "disagree": 0}, "on_each_pair's_order": {"agree": 1, "disagree": 0}, "mean_difference": -0.84, "mean_absolute_difference_as_percent_of_the_mean_size": 25.0, "mean_absolute_difference_in_changes_between_members_as_percent_of_their_mean_size": 4.3}, "r²SCAN against HSE06": {"on_each_member's_sign": {"agree": 2, "disagree": 0}, "on_each_pair's_order": {"agree": 1, "disagree": 0}, "mean_difference": -1.04, "mean_absolute_difference_as_percent_of_the_mean_size": 30.8, "mean_absolute_difference_in_changes_between_members_as_percent_of_their_mean_size": 9.7}}}, {"quantity": "the level +1/0 with the passivant, in eV over the valence edge of amorphous InGaZn₄O₇", "methods_and_checks": ["Plane-wave PAW DFT, with waves that fade out about a cutoff of 510 eV and end at 561, the one k-point (¼, ¼, ¼) and 0.01 eV of Gaussian smearing. The meta-GGA r²SCAN and the screened hybrid HSE06 each relaxed all the atoms, at a fixed lattice. The learned potential PET-MAD proposed the forms. Each defect is in its lowest held charge, and a group such as OH is whole unless a note says otherwise. A layer's band edges are calculated apart, in the same functional on a k-mesh, and lined up by the potential at its inner atoms. They are the bulk material's, and lack a thin layer's confinement, though a monolayer's are those of the lone sheet. A crystal's have r²SCAN's shift from spin–orbit coupling, which nothing else has, and a glass's lie in the tails of its bands. Against 10 measured activation energies of H₂'s reaction with dangling bonds and of the H's loss, with zero-point terms, HSE06 was 0.35 eV off on average (16% of their size). That missed our marks, but beat predicting no change between like cases. The others' mean misses were: HISS 0.36 eV (17%), r²SCAN 0.39 eV (18%). At the Si and Ge of a channel, its barriers counted from H₂ in the gas were on average 0.33 eV too low (21%), and its energies to free an H atom 0.48 eV too high (18%). Some of the measured barriers count from H₂ dissolved in the oxide, which could move that first error by 0.1 eV (6%) either way. Those are all in Si, SiGe, SiC or SiO₂, and no other material's, passivant's or step's energy was checked. r²SCAN's anharmonic X–H stretches were on average 2.6% from 12 measured ones, some of them on free surfaces. That failed our check, as it did no better between like cases than predicting no change. Against 10 measured levels of dangling bonds at Si and SiC under SiO₂, HSE06 was 0.58 eV off on average (28% of the gap). That failed our check, as it did no better between like cases than predicting no change. On Si its +1/0 levels were on average 0.31 eV too low (28%), and its 0/−1 levels 0.13 eV too high (12%). On SiC those of a C adatom over a second-layer C, which may not be the measured centre, were 2.01 eV too high (62%). Against 46 measured levels of main-group defects in bulk crystals, placed in the middle of such stacks' channels, HSE06 gave a value for 43, and was 0.13 eV off on average (7% of the gap). That missed our marks, but beat predicting no change between like cases. Against 24 measured levels of transition metals placed likewise, HSE06 was 0.18 eV off on average (13% of the gap). That passed our check. Against 9 measured levels in insulators, which are less surely assigned, HSE06 gave a value for 7, and was 0.54 eV off on average (8% of the insulator's calculated gap), mostly too low. That missed our marks, but beat predicting no change between like cases. Against 36 measured valence offsets at insulators, HSE06 was 0.73 eV off on average (36% of their size), mostly too low. That missed our marks, but beat predicting no change between like cases. HSE06's isotropic hyperfine couplings were a median of 22% from 9 measured ones. That missed our marks, but beat predicting no change between like cases."], "members": [{"member": "2 H", "note": "In HSE06 these two charges are never the lowest together. In HSE06's charge +4 the passivant has left the vacancy's neighbours, and bonds only to O80 and O234. The vacancy has itself moved or spread, so that charge's energies and levels include a rearrangement, which the bare defect's may lack. Bare: In HSE06's charge +2 every held start rebonded, so that the defect left the site at which it was made, or spread into the glass. A level to a charge that stayed includes that rearrangement, which needn't be undone when the carrier returns. With the passivant: In HSE06's charge +4 every held start rebonded, so that the defect left the site at which it was made, or spread into the glass. A level to a charge that stayed includes that rearrangement, which needn't be undone when the carrier returns. With the passivant: In r²SCAN charge +2 lies 1.46 eV lower, by its relaxation alone, once the defect has moved to a site nearby, which isn't counted here. With the passivant: In charge +4 and 0 the atoms ended in different forms in HSE06 and r²SCAN, so part of their difference is one of structure.", "HSE06": 1.19, "HISS": 1.71, "TASK": 0.14, "r²SCAN": 0.41}, {"member": "N", "note": "In HSE06 these two charges are never the lowest together. Bare: In HSE06's charge +2 every held start rebonded, so that the defect left the site at which it was made, or spread into the glass. A level to a charge that stayed includes that rearrangement, which needn't be undone when the carrier returns. With the passivant: In HSE06 these atoms have left their sites in the clean stack, by up to 1.8 Å: in charge +5 and +4, O80, Hf150, O190 and O243; in charge +3, +2 and +1, O190. The energies and levels of such a charge include that rearrangement. ", "HSE06": 2.26, "HISS": 2.64, "TASK": 0.96, "r²SCAN": 1.18}], "agreement": {"margin": 0.05, "HISS against HSE06": {"on_each_member's_sign": {"agree": 2, "disagree": 0}, "on_each_pair's_order": {"agree": 1, "disagree": 0}, "mean_difference": 0.45, "mean_absolute_difference_as_percent_of_the_mean_size": 26.1, "mean_absolute_difference_in_changes_between_members_as_percent_of_their_mean_size": 13.1}, "TASK against HSE06": {"on_each_member's_sign": {"agree": 2, "disagree": 0}, "on_each_pair's_order": {"agree": 1, "disagree": 0}, "mean_difference": -1.17, "mean_absolute_difference_as_percent_of_the_mean_size": 68.1, "mean_absolute_difference_in_changes_between_members_as_percent_of_their_mean_size": 23.4}, "r²SCAN against HSE06": {"on_each_member's_sign": {"agree": 2, "disagree": 0}, "on_each_pair's_order": {"agree": 1, "disagree": 0}, "mean_difference": -0.93, "mean_absolute_difference_as_percent_of_the_mean_size": 53.9, "mean_absolute_difference_in_changes_between_members_as_percent_of_their_mean_size": 28.0}}}]}